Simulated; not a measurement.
{"formula": "Ca2Ag2USe6", "space_group": "C2/m", "property": "electric field gradients and quadrupole couplings", "method": {"name": "r²SCAN+rVV10", "program": "dft", "known_error": "In our tests on 74 crystals, 83 quadrupole couplings of various elements lay typically 10% from the measured ones, and within 25% four times in five, though small ones can be far off."}, "notes": ["The gradients are for atoms at rest. Vzz is the tensor's principal value of largest size. A coupling is the size of eQVzz/h, for the isotope's tabulated quadrupole moment Q (Stone, IAEA, INDC(NDS)-0833, 2021). A site's number counts its element's sites in the structure's order.", "Spin–orbit coupling is left out, which can move the gradients at and beside U. In our tests it moved some heavy elements' by next to nothing, and Bi's in Bi₂Se₃ by over half.", "The remaining notes are on the crystal's structure and ground state.", "The ground state's two gaps alone don't show whether spin–orbit coupling has inverted the bands.", "r²SCAN+rVV10 puts Cu's and Ag's filled d levels too high, so such a compound's gap is typically 0.6 to 1.1 eV too narrow, and can close.", "With spin–orbit coupling a gap in r²SCAN+rVV10 is usually too narrow, unless the bands are inverted, so it needn't be nearer the real one than the gap without."], "caution": "Some of these results are doubtful; see the notes after them.", "values": {"sites": {"Ag": {"Vzz_1e21_V_per_m2": -7.73, "asymmetry": 0.76}, "Ca": {"Vzz_1e21_V_per_m2": 1.01, "asymmetry": 0.63, "Vzz_axis": "at 31° to its shortest bond (to Se)", "isotope": "43Ca", "quadrupole_coupling_size_MHz": 0.992, "highest_NQR_line_MHz": 0.204}, "U": {"Vzz_1e21_V_per_m2": null}, "Se1": {"Vzz_1e21_V_per_m2": 7.34, "asymmetry": 0.4}, "Se2": {"Vzz_1e21_V_per_m2": -7.6, "asymmetry": 0.99}}}, "structure": {"cell": {"a": 7.299, "b": 12.544, "c": 6.58, "beta": 103.4}, "sites": [["Ag", "4g", 0, 0.121, 0], ["Ca", "4h", 0, 0.3301, 0.5], ["U", "2c", 0, 0, 0.5], ["Se", "4i", 0.2665, 0, 0.2733], ["Se", "8j", 0.2095, 0.1553, 0.7379]], "relaxed_in": "r²SCAN+rVV10", "starting_structure": "a calculated one from the Alexandria database"}, "ground_state": {"method": "r²SCAN+rVV10", "program": "dft", "energy_above_hull_meV_per_atom": 101, "magnetic_order": "none"}, "notes_on_the_results": {"notes": ["In 10²¹ V/m², Vzz comes out as +19.4 (asymmetry 0.79) at U. That isn't given as a value, since the f shell may be partly filled, and this calculation can't be relied on for which of its orbitals are filled.", "Where the asymmetry is near 1, Vzz's sign and axis say little."]}, "run_times": {"this_property": ["r²SCAN+rVV10 single point with electric field gradients (11 atoms, 150 k-points): 20 s on 16 vCPUs (Intel Xeon)."]}}